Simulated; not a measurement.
{"formula": "ZrOsGe", "space_group": "P-62m", "property": "phonon-limited electrical resistivity", "method": {"name": "An attempt at harmonic phonons and their coupling to the electrons by linear response in r²SCAN, without spin–orbit coupling", "program": "dft", "known_error": "In our tests, several metals that have been made had an imaginary phonon in PBEsol, and of the 48 that didn't, three had one in r²SCAN."}, "notes": ["The remaining notes are on the crystal's structure and ground state.", "A real form can lie above another if it is made at high pressure or temperature. DFT can also misrank two forms, as r²SCAN puts rutile above anatase, and hcp Co above bcc."], "structure": {"cell": {"a": 6.729, "c": 3.814}, "sites": [["Zr", "3f", 0.4162, 0, 0], ["Os", "3g", 0.7553, 0, 0.5], ["Ge", "1a", 0, 0, 0], ["Ge", "2d", "1/3", "2/3", 0.5]], "relaxed_in": "r²SCAN", "starting_structure": "a calculated one from the Materials Project"}, "values": {"resistivity_300K_microohm_cm": null}, "ground_state": {"method": "r²SCAN", "program": "dft", "energy_above_hull_meV_per_atom": 21, "magnetic_order": "none"}, "notes_on_the_results": {"notes": ["No value is given. In r²SCAN it has an imaginary harmonic phonon, of 7.0i meV at q = (0.5, 0, 0.33) in the reciprocal axes of the cell that is given. The crystal may distort, or be held by its atoms' own motion, or the functional may be wrong. In that phonon, Ge has 42% of the atoms' mean square displacement, Os 37% and Zr 22%. That displacement is 61% in the plane of a and b and 39% along c. Of the mean square motion between Ge and its nearest neighbours (Os and Zr), 2% is along the bonds and the rest across them. The run stops at the first phonon past about 2.5i meV, so any that it hadn't reached may be more strongly imaginary. Spin–orbit coupling is left out, which may matter with Os.", "The remaining notes are on the crystal's structure and ground state.", "The crystal lies 21 meV per atom above another structure of this formula, one built by analogy with a form of ZrRuGe, in space group Ima2."]}, "run_times": {"this_property": ["r²SCAN single point, 2 runs (9 atoms): 7 s (96 k-points) and 39 s (832 k-points) on 4 vCPUs (Intel Xeon).", "r²SCAN relaxation (9 atoms, 360 k-points, 2 steps): 22 s on 4 vCPUs (Intel Xeon).", "r²SCAN DFPT electron–phonon coupling with its ground state, Boltzmann resistivity and Eliashberg equations, stopped early after an imaginary phonon (9 atoms, 324 k-points, 12-point q-mesh): 23 min on 60 vCPUs (AMD EPYC).", "Together these used 23 vCPU-hours."]}}